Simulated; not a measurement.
{"formula": "MgGa2", "space_group": "P6_3/mmc", "property": "Bader charges", "method": {"name": "r²SCAN, with Bader's analysis of the density", "program": "our DFT code", "known_error": "In our tests on over 100 crystals, our DFT code's and VASP's mean charges of an element differed by 0.01 e in the median, and by about 0.3 e at most, in perchlorates, where our DFT code's match a calculation with all the electrons."}, "notes": ["A Bader charge is not an oxidation state: in a salt it's usually smaller, and in an alloy it also counts how the atoms share the space.", "Our own script averages the atoms' charges, and gives any maximum of the density on a bond between two like atoms of a non-metal or metalloid to those atoms.", "Electrons between the atoms, as in an electride, count as an atom's unless the density has a maximum there."], "values": {"mean_charges_e": {"Mg": 1.58, "Ga": -0.79}, "mean_basin_volumes_Å3": {"Mg": 6.8, "Ga": 24.2}}, "structure": {"cell": {"a": 4.282, "c": 6.938}, "sites": [["Mg", "2b", 0, 0, 0.25], ["Ga", "4f", "1/3", "2/3", 0.0533]], "relaxed_in": "r²SCAN", "starting_structure": "a measured one from the Crystallography Open Database"}, "ground_state": {"method": "r²SCAN", "program": "our DFT code", "energy_above_hull_meV_per_atom": 0, "magnetic_order": "none"}, "run_times": {"this_property": ["Our DFT code, r²SCAN single point with Bader charges (6 atoms, 1,008 k-points): 9 s on 4 vCPUs (AMD EPYC)."]}}